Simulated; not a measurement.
{"formula": "MnCo2Al4", "space_group": "R-3m", "property": "magnetic moments under pressure", "method": {"name": "r²SCAN, from cells of slightly less and more volume with the shape and atoms relaxed, at 0 K", "program": "dft", "known_error": "In our tests of r²SCAN on three strongly magnetic metals, the net moment's fall with pressure was within 12% of the measured one in two of them, but three times too small in YFe₂, and in 29 crystals whose d ln m/d ln V was 1 or more, another meta-GGA found no magnetic order in half, and typically differed by a factor of two in the rest."}, "notes": ["The remaining notes are on the crystal's structure and ground state.", "r²SCAN puts the magnetic metals Cr, Fe and Co too low in energy beside many of their compounds, so one that has been made can seem unstable, most of all where that element is among its competing phases.", "r²SCAN can give a metal moments that are too large, or that the real one lacks, and can choose the wrong order."], "values": {"log_moment_slope_with_log_volume": 0.83, "hydrostatic_bulk_modulus_GPa": 144}, "structure": {"cell": {"a": 4.072, "c": 19.347}, "sites": [["Mn", "3a", 0, 0, 0], ["Co", "6c", 0, 0, 0.2584], ["Al", "6c", 0, 0, 0.1326], ["Al", "6c", 0, 0, 0.3897]], "relaxed_in": "r²SCAN", "starting_structure": "a calculated one from the Alexandria database"}, "ground_state": {"method": "r²SCAN", "program": "dft", "energy_above_hull_meV_per_atom": 21, "magnetic_order": "antiferromagnetic"}, "notes_on_the_results": {"notes": ["With 2% less and more volume (steps of 0.02 in ln V), and the shape and atoms relaxed, in the same magnetic order, the pressure changes by +3.01 and −2.76 GPa, which is a bulk modulus of 144 GPa. Each 1% of volume changes a by 0.31% and c by 0.38%.", "The integral of the spin density's size, which is 0.63 μB per atom, changes by −1.64% when squeezed and by +1.68% when stretched, so d ln m/d ln V is 0.83."]}, "run_times": {"this_property": ["r²SCAN relaxation in a fixed cell, 5 runs (14 atoms, 675 k-points, spin-polarised): from 14 s (1 step) to 21 s (4 steps) on 16 vCPUs (AMD EPYC), summing to 87 s."]}}